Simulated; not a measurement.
{"formula": "YAg2InS4", "space_group": "Imma", "property": "Bader charges", "method": {"name": "r²SCAN, with Bader's analysis of the density", "program": "our DFT code", "known_error": "In our tests on over 100 crystals, our DFT code's and VASP's mean charges of an element differed by 0.01 e in the median, and by about 0.3 e at most, in perchlorates, where our DFT code's match a calculation with all the electrons."}, "notes": ["Sites are numbered by element in the order of the structure's list, and are given only where an element's atoms differ by 0.05 e or more.", "A Bader charge is not an oxidation state: in a salt it's usually smaller, and in an alloy it also counts how the atoms share the space.", "Our own script averages the atoms' charges, and gives any maximum of the density on a bond between two like atoms of a non-metal or metalloid to those atoms.", "The remaining notes are on the crystal's structure and ground state.", "r²SCAN puts Cu's and Ag's filled d levels too high, so such a compound's gap is typically 0.6 to 1.1 eV too narrow, and can close."], "values": {"mean_charges_e": {"Ag": 0.51, "Y": 2.04, "In": 1.4, "S": -1.12}, "charges_of_unlike_sites_e": {"S1": -1.06, "S2": -1.17}, "mean_basin_volumes_Å3": {"Ag": 18.9, "Y": 14.2, "In": 15.5, "S": 24.8}}, "structure": {"cell": {"a": 7.635, "b": 8.016, "c": 10.884}, "sites": [["Ag", "4a", 0, 0, 0], ["Ag", "4c", 0.25, 0.25, 0.25], ["Y", "4b", 0, 0, 0.5], ["In", "4d", 0.25, 0.25, 0.75], ["S", "8h", 0, 0.0234, 0.7519], ["S", "8i", 0.2444, 0.25, 0.4969]], "relaxed_in": "r²SCAN", "starting_structure": "a calculated one from the Alexandria database"}, "ground_state": {"method": "r²SCAN", "program": "our DFT code", "energy_above_hull_meV_per_atom": 61, "magnetic_order": "none"}, "run_times": {"this_property": ["Our DFT code, r²SCAN single point with Bader charges (16 atoms, 5×5×5 k-mesh): 27 s on 4 vCPUs (AMD EPYC)."]}}